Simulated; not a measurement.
{"film": "amorphous InGaZnO₄", "defect": "one added H", "method": "Plane-wave PAW DFT in VASP 6.6.1, with the potentials In_d, Ga_d_GW, Zn, O and H, at 450 eV, in a periodic amorphous cell of about 72 metal atoms, made self-consistent at the one k-point (¼, ¼, ¼). Each run begins with a rough one in PBEsol, which in a charged cell gives a BRMIX warning, as it starts from neutral atoms. Every run is a single point at a structure that r²SCAN relaxed in our DFT code, in a cell that a learned potential had quenched. A defect's structure is a minimum from a search about one site. It needn't be the lowest there, nor its charge the stable one. The cell has one defect for about 100 O, and a uniform background cancels any charge. Its O are matched to the perfect film's by the least movement, which also names any vacant site, and a distance from the defect is from the nearest of that site and its H. r²SCAN and LAK are meta-GGAs, and HSE06 is a screened hybrid. A quadrupole coupling, as NMR sees it, is C_Q = eQV_zz/h, where V_zz is the largest principal value in size of the electric field gradient at the nucleus, with the atoms at rest and no spin. η is that tensor's asymmetry, from 0 to 1, and near 1 the sign of C_Q means little. Q is 2.85783 for ²H, −25.58 for ¹⁷O, 772 for ¹¹⁵In, 107 for ⁷¹Ga and 122 for ⁶⁷Zn, in mb (Pyykkö, Mol. Phys. 116, 1328, 2018), the last good to 8%. The cores are frozen, so their polarisation is left out. The atoms described are any H, any hydroxyl's O, the nearest metal to any H on metal and, where electrons are trapped, the nearby metal or pair of metals whose spheres gain most s electrons in r²SCAN. Beside an H, those must also match the metals that hold the electrons in our DFT code. If that leaves no O or no metal, the most changed one is added, which is that within 4 Å whose 1s level the defect moves most, up or down. In, Ga and Zn count as bonded to O within 2.65, 2.35 and 2.5 Å, and to H within 2.45, 2.2 and 2.25, and H to O within 1.3.", "film's_making": "The film is modelled by 8 cubic, periodic and stoichiometric cells of 168 atoms, with no surface and no hydrogen of their own. A learned potential cooled each from a melt, at 10 K/ps from 1,900 to 700 K, at no pressure. r²SCAN relaxed the cells to zero pressure, though a cube keeps a shear stress of about 1 GPa, and aged them: it put a vacancy (neutral, and +2) or a proton at each O, or a hydride beside each metal atom, relaxed, undid that and relaxed again, and kept any form that was over 0.04 eV lower with no O–O or metal–metal bond. A wider search can still find lower ones. A sputtered or ALD film isn't made so, and its structure may differ.", "known_errors": "Against PySCF's r²SCAN with all electrons in 11 small molecules, the gradients at In, Ga and Zn were on average 10 to 12% too small with the usual potentials, and 2 to 4% with semicore ones, which free the next s and p shells. With either they were about 4% too small at O, and 3% too large at H. In four cells of amorphous InGaZnO₄, semicore potentials raised In's by 10%, Ga's by 9% and Zn's by 4%. No value here is corrected for that. In five defects' cells with the usual potentials, a cutoff of 600 eV or four k-points moved an element's in r²SCAN by under 1% on average. No larger cell was tried, and no second code has repeated a film.", "lab_check": "Against seven measured couplings of Zn, Ga and O in crystalline oxides and hydroxides, r²SCAN's median miss was 20%, which misses our bar of 15%, LAK's 20% and HSE06's 18%. r²SCAN's were 20 to 26% too small at three Ga, 43% at the one Zn, and up to 17% too large at three O. With semicore potentials, which we tried afterwards, its median miss was 18%. We found none at In or H, or in a film.", "series": "Quadrupole couplings: added H atoms in amorphous InGaZnO₄", "cell": {"name": "cell 7, site 140", "atoms_with_no_defect": "In24 Ga24 Zn24 O96", "side_Å": 12.85, "film's_density_g/cm³": 5.84}, "charge": "+1", "hydrogen_is": "a hydroxyl", "atoms_within_4_Å_of_the_defect_or_described_below,_by_their_numbers_in_this_cell,_xyz_in_Å": "H 168: 0.00 0.00 0.00; O 85: -0.03 0.94 0.26; O 122: -1.13 0.05 -2.02; O 139: -0.11 -2.37 0.79; Zn 70: -1.58 1.03 1.65; Ga 40: -1.23 1.80 -1.27; In 21: 2.07 1.51 0.34; O 154: 2.24 0.83 -1.58; O 148: -2.70 -0.41 1.24; O 140: 0.93 -2.02 -2.26; O 113: 2.54 0.42 2.01; O 128: -2.45 2.17 0.18; In 23: -2.13 -2.34 1.32; In 19: -0.34 -3.24 -1.10; Ga 33: -2.66 -1.03 -2.06; O 94: 0.03 3.13 -1.66; O 166: -2.49 -2.49 -0.88; O 99: 0.29 -0.43 3.60; In 13: 0.13 -0.59 -3.59; O 130: -0.66 2.08 2.98; Zn 57: 1.46 -3.34 1.46; O 102: 3.62 -1.41 -0.73", "nuclei": [{"nucleus": "²H of atom 168", "is": "a hydroxyl's H", "neighbours_(and_how_many_O_each_metal_has)": "nearest O at 0.974 and 2.32 Å; its O has Zn at 2.08 Å (4 O), Ga at 2.13 Å (5 O), In at 2.18 Å (5 O)", "C_Q_MHz": {"r²SCAN": 0.275, "LAK": 0.276, "HSE06": 0.277}, "η": {"r²SCAN": 0.05, "LAK": 0.06, "HSE06": 0.06}}, {"nucleus": "¹⁷O of atom 85", "is": "a hydroxyl's O", "neighbours_(and_how_many_O_each_metal_has)": "Zn at 2.08 Å (4 O), Ga at 2.13 Å (5 O), In at 2.18 Å (5 O); H at 0.974 Å", "from_the_defect_Å": 0.97, "in_the_perfect_film": "Ga at 1.89 Å (5 O), Zn at 1.91 Å (4 O), In at 2.02 Å (5 O)", "moved_from_there_Å": 0.35, "in_the_perfect_film_in_r²SCAN": {"C_Q_MHz": 4.91, "η": 0.59}, "C_Q_MHz": {"r²SCAN": -5.82, "LAK": -6.14, "HSE06": -5.79}, "η": {"r²SCAN": 0.49, "LAK": 0.43, "HSE06": 0.53}}, {"nucleus": "⁶⁷Zn of atom 70", "is": "the most changed metal within 4 Å", "neighbours": "O at 1.88, 1.92, 2.06 and 2.08 Å; nearest metal Zn at 3.03 Å", "from_the_defect_Å": 2.51, "in_the_perfect_film": "O at 1.88, 1.91, 1.97 and 2.12 Å; nearest metal Ga at 2.91 Å", "moved_from_there_Å": 0.15, "in_the_perfect_film_in_r²SCAN": {"C_Q_MHz": 30.7, "η": 0.73}, "C_Q_MHz": {"r²SCAN": -29.5, "LAK": -29.8, "HSE06": -31.1}, "η": {"r²SCAN": 0.56, "LAK": 0.56, "HSE06": 0.53}}], "other_atoms_within_4_Å": {"columns": "the atom (and its neighbours), its distance from the defect in Å, C_Q in MHz in the perfect film in r²SCAN, the same here in r²SCAN, LAK and HSE06, and η here in r²SCAN", "rows": ["O 122 (InGa2) 2.32 7.09 6.53 6.21 6.71 0.14", "O 139 (In2Zn) 2.50 4.74 3.74 3.43 3.97 0.80", "Ga 40 (5 O) 2.52 -14.6 -6.3 -6.4 -6.5 0.51", "In 21 (5 O) 2.59 44 240 240 254 0.17", "O 154 (In2Ga) 2.86 3.98 3.86 3.57 4.06 0.16", "O 148 (InZn2) 3.00 4.96 4.53 4.23 4.74 0.12", "O 140 (In2Ga) 3.17 5.86 5.76 5.30 6.06 0.42", "O 113 (In2GaZn) 3.26 -3.46 -3.64 -3.40 -3.80 0.74", "O 128 (InGaZn2) 3.28 3.11 3.53 3.39 3.66 0.28", "In 23 (5 O) 3.43 -144 124 122 132 0.54", "In 19 (6 O) 3.44 311 304 301 319 0.19", "Ga 33 (4 O) 3.52 -9.8 -11.5 -11.4 -11.9 0.42", "O 94 (InGa2) 3.54 -3.00 -3.74 -3.58 -3.85 0.61", "O 166 (In2GaZn) 3.63 2.90 2.93 2.82 3.00 0.81", "O 99 (Ga3) 3.64 4.83 4.83 4.52 5.02 0.38", "In 13 (4 O) 3.64 178 194 191 208 0.70", "O 130 (InGaZn2) 3.70 -1.31 -1.66 -1.56 -1.71 0.42", "Zn 57 (5 O) 3.93 13.4 13.9 14.3 14.4 0.74", "O 102 (InGa2) 3.95 5.18 5.30 4.92 5.54 0.49"]}, "run_times": ["r²SCAN ground state, with core levels and field gradients, in VASP, 2 runs (168 to 169 atoms): 541 to 674 s each on 16 vCPUs (AMD EPYC).", "LAK ground state, with core levels and field gradients, in VASP (169 atoms): 797 s on 16 vCPUs (Intel Xeon).", "HSE06 ground state, with core levels and field gradients, in VASP (169 atoms): 4,668 s on 16 vCPUs (AMD EPYC)."]}